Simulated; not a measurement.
{"formula": "C2H8Cl2N4NiS2", "space_group": "Cc", "property": "electric field gradients and quadrupole couplings", "method": {"name": "r²SCAN+rVV10", "program": "our DFT code", "known_error": "In our tests on 74 crystals, none a known magnet or with a U, 83 quadrupole couplings lay typically 10% from the measured ones, but small ones can be far off, and in four salts with nearly degenerate d orbitals Fe's Mössbauer splittings were mostly 1.6 to 3 times too large."}, "notes": ["The gradients are for atoms at rest. Vzz is the tensor's principal value of largest size. A coupling is the size of eQVzz/h, for the isotope's tabulated quadrupole moment Q (Stone, IAEA, INDC(NDS)-0833, 2021). A site's number counts its element's sites in the structure's order.", "The gradient at Ni is less sure than the known error says. In our repeats of gradients over 0.3 × 10²¹ V/m² that passed our other checks, our DFT code's and VASP's sizes differed by over a quarter at 17 of 48 sites of Ni and 12 of 44 of Ir, against 4% of all others.", "The gradients are those of the magnetic state, whose order, uneven filling of the orbitals or slight distortion can give a site a gradient or an asymmetry that the structure's symmetry forbids. Where it makes a site's atoms differ, the largest is given. An NQR line leaves out the hyperfine field of that order, which would split it.", "Our tests had no ²H, and no ¹⁴N in a molecule. Where water or a CH₃, NH₃ or NH₄ group turns, a measured coupling is an average, and can be far smaller.", "The remaining notes are on the crystal's structure and ground state.", "Without a U, the gap in r²SCAN+rVV10 of a compound with moments on an open d shell can be several times too narrow.", "r²SCAN+rVV10 can choose the wrong magnetic order, or give one to a crystal that really has none."], "caution": "Some of these results are doubtful; see the notes after them.", "values": {"sites": {"Ni": {"Vzz_1e21_V_per_m2": 6.14, "asymmetry": 0.91, "isotope": "61Ni", "quadrupole_coupling_size_MHz": 24.1, "highest_NQR_line_MHz": 13.6}, "C1": {"Vzz_1e21_V_per_m2": 2.98, "asymmetry": 0.18}, "C2": {"Vzz_1e21_V_per_m2": 3.03, "asymmetry": 0.19}, "N1": {"Vzz_1e21_V_per_m2": -7.51, "asymmetry": 0.34, "isotope": "14N", "quadrupole_coupling_size_MHz": 3.71, "highest_NQR_line_MHz": 3.1}, "N2": {"Vzz_1e21_V_per_m2": -7.09, "asymmetry": 0.35, "isotope": "14N", "quadrupole_coupling_size_MHz": 3.5, "highest_NQR_line_MHz": 2.94}, "N3": {"Vzz_1e21_V_per_m2": -7.68, "asymmetry": 0.32, "isotope": "14N", "quadrupole_coupling_size_MHz": 3.8, "highest_NQR_line_MHz": 3.15}, "N4": {"Vzz_1e21_V_per_m2": -7.09, "asymmetry": 0.36, "isotope": "14N", "quadrupole_coupling_size_MHz": 3.5, "highest_NQR_line_MHz": 2.95}, "H1": {"Vzz_1e21_V_per_m2": 3.37, "asymmetry": 0.17, "isotope": "2H", "quadrupole_coupling_size_MHz": 0.233, "highest_NQR_line_MHz": 0.184}, "H2": {"Vzz_1e21_V_per_m2": 3.58, "asymmetry": 0.16, "isotope": "2H", "quadrupole_coupling_size_MHz": 0.247, "highest_NQR_line_MHz": 0.195}, "H3": {"Vzz_1e21_V_per_m2": 3.46, "asymmetry": 0.17, "isotope": "2H", "quadrupole_coupling_size_MHz": 0.239, "highest_NQR_line_MHz": 0.189}, "H4": {"Vzz_1e21_V_per_m2": 3.4, "asymmetry": 0.18, "isotope": "2H", "quadrupole_coupling_size_MHz": 0.235, "highest_NQR_line_MHz": 0.187}, "H5": {"Vzz_1e21_V_per_m2": 3.32, "asymmetry": 0.17, "isotope": "2H", "quadrupole_coupling_size_MHz": 0.229, "highest_NQR_line_MHz": 0.182}, "H6": {"Vzz_1e21_V_per_m2": 3.44, "asymmetry": 0.16, "isotope": "2H", "quadrupole_coupling_size_MHz": 0.238, "highest_NQR_line_MHz": 0.188}, "H7": {"Vzz_1e21_V_per_m2": 3.26, "asymmetry": 0.19, "isotope": "2H", "quadrupole_coupling_size_MHz": 0.225, "highest_NQR_line_MHz": 0.18}, "H8": {"Vzz_1e21_V_per_m2": 3.44, "asymmetry": 0.17, "isotope": "2H", "quadrupole_coupling_size_MHz": 0.238, "highest_NQR_line_MHz": 0.189}, "S1": {"Vzz_1e21_V_per_m2": 20.4, "asymmetry": 0.33, "isotope": "33S", "quadrupole_coupling_size_MHz": 34.2, "highest_NQR_line_MHz": 17.4}, "S2": {"Vzz_1e21_V_per_m2": 21.0, "asymmetry": 0.21, "isotope": "33S", "quadrupole_coupling_size_MHz": 35.2, "highest_NQR_line_MHz": 17.7}, "Cl1": {"Vzz_1e21_V_per_m2": 6.38, "asymmetry": 0.35, "Vzz_axis": "towards a neighbouring Ni", "isotope": "35Cl", "quadrupole_coupling_size_MHz": 12.6, "highest_NQR_line_MHz": 6.44}, "Cl2": {"Vzz_1e21_V_per_m2": 10.5, "asymmetry": 0.59, "Vzz_axis": "towards a neighbouring Ni", "isotope": "35Cl", "quadrupole_coupling_size_MHz": 20.8, "highest_NQR_line_MHz": 11.0}}}, "structure": {"cell": {"a": 8.253, "b": 10.833, "c": 10.854, "beta": 105.17}, "sites": [["Ni", "4a", -0.0019, 0.1913, 0.0076], ["C", "4a", 0.1243, 0.2547, 0.5314], ["C", "4a", 0.343, 0.0338, 0.0861], ["N", "4a", -0.0017, 0.4926, 0.6538], ["N", "4a", 0.0219, 0.1925, 0.5838], ["N", "4a", 0.0781, 0.2805, 0.4074], ["N", "4a", 0.2961, 0.0035, 0.9636], ["H", "4a", 0.045, 0.4511, 0.7396], ["H", "4a", 0.054, 0.8275, 0.1779], ["H", "4a", 0.0815, 0.4702, 0.1102], ["H", "4a", 0.1556, 0.3306, 0.3682], ["H", "4a", 0.1748, -0.0139, 0.4128], ["H", "4a", 0.3776, 0.0389, 0.4219], ["H", "4a", 0.4049, 0.3329, 0.0323], ["H", "4a", 0.4667, 0.2485, 0.8503], ["S", "4a", 0.2065, 0.1018, 0.1613], ["S", "4a", 0.313, 0.3079, 0.6269], ["Cl", "4a", 0.129, 0.6567, 0.4266], ["Cl", "4a", 0.4022, 0.4313, 0.3377]], "relaxed_in": "r²SCAN+rVV10", "starting_structure": "a measured one from the Crystallography Open Database"}, "ground_state": {"method": "r²SCAN+rVV10", "program": "our DFT code", "energy_above_hull_meV_per_atom": 126, "magnetic_order": "ferromagnetic", "kind_of_order_is_decided_in_this_method": false}, "notes_on_the_results": {"notes": ["By Löwdin's projections, Cl1's p orbital along the axis of Vzz holds 1.81 electrons, and the two across it 1.91 each on average; Cl2's p orbital along the axis of Vzz holds 1.76 electrons, and the two across it 1.93 each on average. These counts move charge from anions to cations, so they compare only between sites with like neighbours, and to about 0.03 electron. In our tests an imbalance of under 0.2 electron followed the gradient poorly.", "Where the asymmetry is near 1, Vzz's sign and axis say little.", "The remaining notes are on the crystal's structure and ground state.", "Its volume ends 8% smaller and its cell's b ends 8% shorter than in the measured structure from which it began. The calculation leaves out thermal and zero-point expansion.", "The magnetic order is undecided, since the lowest states are too close to rank with confidence.", "The gap depends on the order: in r²SCAN+rVV10 and on the same k-points, another state, with opposed spins and no net moment, has a gap that is 0.07 eV wider."]}, "run_times": {"this_property": ["Our DFT code, r²SCAN+rVV10 single point with electric field gradients (38 atoms, 96 k-points, spin-polarised): 2.5 min on 16 vCPUs (Intel Xeon).", "Our DFT code, r²SCAN+rVV10 single point (38 atoms, 96 k-points, spin-polarised): 95 s on 16 vCPUs (AMD EPYC).", "Together these used 66 vCPU-minutes."]}}